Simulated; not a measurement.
{"material": "BiInO₃/BiScO₃ on BaSnO₃(001)", "family": "junctions of perovskite oxides", "design": {"substrate": "BaSnO3", "face": "001", "first": "BiInO3", "second": "BiScO3"}, "junction": "BiInO₃/BiScO₃ on BaSnO₃(001)", "structure": "perovskite", "substrate": "BaSnO₃", "face": "(001)", "method": {"program": "dft", "version": "0.2.0 for most permittivities and relaxations of superlattices", "settings": "PAW at 520 eV. Each layer is relaxed in r²SCAN as a strained bulk crystal. Its band edges are those of a dielectric-dependent hybrid, which is PBE0 with its share of exact exchange set once to the inverse of the layer's electronic permittivity in r²SCAN. r²SCAN adds the shifts from a finer k-mesh and from spin–orbit coupling. The potentials at the atoms of an r²SCAN superlattice line up the two layers, whose middles are held while the interfaces relax, and the barriers are the mean of its two interfaces'."}, "check_against_measurements": {"summary": "The barrier for holes was compared with five measured junctions (Schafranek et al., 2011; Treske et al., 2015; Baniecki et al., 2017; Kim et al., 2019; Hoffmann et al., 2026), which are too few for a verdict. Two of the five are photoemission values that their authors think 0.3 and 0.4 eV too small, and two more junctions were left out since laboratories disagree. Its mean error was 0.58 eV in a value, more than the measured values' mean size of 0.34 eV, and 0.43 eV in a change between two junctions, which beats predicting no change (0.73 eV) only through one of the five. Two barriers calculated as 1.1 eV were measured as 0.16 and 0.30 eV, and one calculated as −0.54 eV as 0.15 eV. HSE06, which hadn't been chosen beforehand, did better on the same five, with 0.37 eV in a value and 0.16 eV in a change. The barrier for electrons did worse than predicting no change, with a mean error of 1.2 eV on six junctions, whose values were derived from valence offsets and gaps, or from tunnelling fits that their authors call underestimates (Kim et al., 2017 and 2019; Cho et al., 2021). Alloys and the gaps are unchecked.", "properties": {"barrier for holes": {"bar": "missed, with too few cases, an error in a change of 0.43 eV, against a bar of 0.35 and 0.73 for predicting no change, and an error in a value of 0.58 eV, against a bar of 0.17", "least_change_taken_as_resolved": "0.75 eV"}}, "failed": {"barrier for electrons": "an error in a change of 0.83 eV, against a bar of 0.13 and 0.27 for predicting no change"}}, "warnings": "An alloy is one small ordered cell, the interfaces are undoped, and the atoms don't vibrate. Whether a layer could be grown, or would relax its strain, separate or take another structure, is untested. Each bulk layer keeps a centre of inversion, so a ferroelectric is calculated unpolarised. The superlattice's free planes can polarise. In five junctions with a titanate, barring their moves in the plane changed the r²SCAN line-up by up to 0.05 eV. Relaxed in the DFT code's r²SCAN, eleven alloys' lattice constants lay from 0.1% below to 0.8% above the interpolated ones, so an alloy's strains can be out by that much. Two B cations in equal amounts are in rock-salt order, whose gap may be far from a random alloy's. The layers share an AO plane at one interface and a BO₂ plane at the other, and the barriers are the mean of the two. Those planes leave no charge even where the cations' valences differ, so any electron gas is left out.", "definitions": "The barrier for electrons is the second layer's conduction edge less the first's, and that for holes is the first's valence edge less the second's. Of the four methods, the last is the result, and the only one that the check against measurements speaks of. The substrate only sets the lattice in the plane. Strain is positive under tension, against a lattice that in an alloy is interpolated linearly between calculated ones.", "barriers_from_the_first_layer_into_the_second_eV": {"r²SCAN": {"electrons": 0.078, "holes": 0.164}, "HSE06": {"electrons": 0.071, "holes": 0.123}, "dielectric-dependent hybrid": {"electrons": 0.07, "holes": 0.105}, "that hybrid with spin–orbit coupling": {"electrons": -0.071, "holes": 0.113}}, "calculated_alignment": "between straddling and staggered, as one barrier is under 0.1 eV", "layers": [{"material": "BiInO₃", "is_an_ordered_model_of_an_alloy": false, "strains_along_the_cell_vectors_in_the_plane_percent": [0.86, 0.86], "principal_strains_in_the_plane_percent": [0.86, 0.86], "strain_along_the_growth_percent": -1.13, "mean_bonds_A": {"In–O": 2.19}, "mean_B_O_B_angles_degrees": {"in the plane": 140.5, "across the plane": 136.5}, "electronic_permittivity_r2scan": 5.79, "share_of_exact_exchange": 0.173, "orbitals_of_the_edges_r2scan": {"valence": {"O 2p": 0.775, "In 4d": 0.006, "Bi 6s": 0.198, "Bi 6p": 0.02}, "conduction": {"O 2s": 0.157, "O 2p": 0.067, "In 5s": 0.292, "In 5p": 0.053, "Bi 6s": 0.018, "Bi 6p": 0.413}}, "gap_eV": {"r²SCAN": 2.948, "HSE06": 3.621, "dielectric-dependent hybrid": 3.743, "that hybrid with spin–orbit coupling": 3.381}, "structure_before_relaxing_A": {"symbols": ["O", "O", "O", "O", "O", "O", "O", "O", "O", "O", "O", "O", "In", "In", "In", "In", "Bi", "Bi", "Bi", "Bi"], "cell": [[5.842, 0.0, 0.0], [0.0, 5.842, 0.0], [0.0, 0.0, 8.148865]], "positions": [[1.31445, 1.60655, -0.203725], [4.23545, 1.31445, 0.203725], [1.60655, 4.52755, -0.203725], [4.52755, 4.23545, 0.203725], [0.292096, 0.0, 2.037216], [2.628904, 2.921, 2.037216], [1.31445, 1.60655, 4.278157], [4.23545, 1.31445, 3.870708], [1.60655, 4.52755, 4.278157], [4.52755, 4.23545, 3.870708], [-0.292096, 0.0, 6.111649], [3.213096, 2.921, 6.111649], [0.0, 0.0, 0.0], [2.921, 2.921, 0.0], [0.0, 0.0, 4.074433], [2.921, 2.921, 4.074433], [2.921, 0.0, 2.037216], [0.0, 2.921, 2.037216], [2.921, 0.0, 6.111649], [0.0, 2.921, 6.111649]]}, "structure_after_relaxing_A": {"symbols": ["O", "O", "O", "O", "O", "O", "O", "O", "O", "O", "O", "O", "In", "In", "In", "In", "Bi", "Bi", "Bi", "Bi"], "cell": [[5.842, 0.0, 0.0], [0.0, 5.842, 0.0], [0.0, 0.0, 8.098743]], "positions": [[1.029799, 1.835911, 7.62333], [3.950799, 1.085089, 0.475413], [1.891201, 4.756911, 7.62333], [4.812201, 4.006089, 0.475413], [0.772956, 0.233347, 2.024686], [2.148044, 3.154347, 2.024686], [1.029799, 1.835911, 4.524785], [3.950799, 1.085089, 3.573958], [1.891201, 4.756911, 4.524785], [4.812201, 4.006089, 3.573958], [5.069044, -0.233347, 6.074057], [3.693956, 2.687653, 6.074057], [0.0, 0.0, 0.0], [2.921, 2.921, 0.0], [0.0, 0.0, 4.049372], [2.921, 2.921, 4.049372], [2.961334, -0.216167, 2.024686], [-0.040334, 2.704833, 2.024686], [2.880666, 0.216167, 6.074057], [0.040334, 3.137167, 6.074057]]}}, {"material": "BiScO₃", "is_an_ordered_model_of_an_alloy": false, "strains_along_the_cell_vectors_in_the_plane_percent": [2.55, 2.55], "principal_strains_in_the_plane_percent": [2.55, 2.55], "strain_along_the_growth_percent": -2.21, "mean_bonds_A": {"Sc–O": 2.147}, "mean_B_O_B_angles_degrees": {"in the plane": 144.0, "across the plane": 139.9}, "electronic_permittivity_r2scan": 6.05, "share_of_exact_exchange": 0.165, "orbitals_of_the_edges_r2scan": {"valence": {"O 2p": 0.749, "Sc 3d": 0.029, "Bi 6s": 0.18, "Bi 6p": 0.033}, "conduction": {"O 2s": 0.136, "O 2p": 0.133, "Sc 3s": 0.005, "Sc 4s": 0.019, "Sc 3d": 0.177, "Bi 6p": 0.529}}, "gap_eV": {"r²SCAN": 3.189, "HSE06": 3.815, "dielectric-dependent hybrid": 3.918, "that hybrid with spin–orbit coupling": 3.422}, "structure_before_relaxing_A": {"symbols": ["O", "O", "O", "O", "O", "O", "O", "O", "O", "O", "O", "O", "Sc", "Sc", "Sc", "Sc", "Bi", "Bi", "Bi", "Bi"], "cell": [[5.842, 0.0, 0.0], [0.0, 5.842, 0.0], [0.0, 0.0, 7.936411]], "positions": [[1.31445, 1.60655, -0.198405], [4.23545, 1.31445, 0.198405], [1.60655, 4.52755, -0.198405], [4.52755, 4.23545, 0.198405], [0.292108, 0.0, 1.984103], [2.628892, 2.921, 1.984103], [1.31445, 1.60655, 4.16661], [4.23545, 1.31445, 3.769801], [1.60655, 4.52755, 4.16661], [4.52755, 4.23545, 3.769801], [-0.292108, 0.0, 5.952308], [3.213108, 2.921, 5.952308], [0.0, 0.0, 0.0], [2.921, 2.921, 0.0], [0.0, 0.0, 3.968206], [2.921, 2.921, 3.968206], [2.921, 0.0, 1.984103], [0.0, 2.921, 1.984103], [2.921, 0.0, 5.952308], [0.0, 2.921, 5.952308]]}, "structure_after_relaxing_A": {"symbols": ["O", "O", "O", "O", "O", "O", "O", "O", "O", "O", "O", "O", "Sc", "Sc", "Sc", "Sc", "Bi", "Bi", "Bi", "Bi"], "cell": [[5.842, 0.0, 0.0], [0.0, 5.842, 0.0], [0.0, 0.0, 7.87932]], "positions": [[1.084168, 1.804704, 7.441636], [4.005168, 1.116296, 0.437684], [1.836832, 4.725704, 7.441636], [4.757832, 4.037296, 0.437684], [0.693341, 0.191885, 1.96983], [2.227659, 3.112885, 1.96983], [1.084168, 1.804704, 4.377344], [4.005168, 1.116296, 3.501976], [1.836832, 4.725704, 4.377344], [4.757832, 4.037296, 3.501976], [5.148659, -0.191885, 5.90949], [3.614341, 2.729115, 5.90949], [-0.0, -0.0, -0.0], [2.921, 2.921, -0.0], [0.0, -0.0, 3.93966], [2.921, 2.921, 3.93966], [2.949501, -0.191615, 1.96983], [-0.028501, 2.729385, 1.96983], [2.892499, 0.191615, 5.90949], [0.028501, 3.112615, 5.90949]]}}], "superlattice": {"thicknesses_A": {"BiInO₃": 22.3, "BiScO₃": 25.6}, "atoms_held": [1, 3, 6, 8, 11, 14, 17, 20, 23, 26, 29, 31, 34, 36, 39, 42, 45, 48, 51, 53, 56, 59, 63, 66, 70, 73, 76, 79, 82, 85, 89, 92, 95, 98, 102, 105, 108, 111, 115, 118], "structure_before_relaxing_A": {"symbols": ["O", "O", "O", "O", "O", "O", "O", "O", "O", "O", "O", "O", "O", "O", "O", "O", "O", "O", "O", "O", "O", "O", "O", "O", "O", "O", "O", "O", "O", "O", "O", "O", "O", "In", "In", "In", "In", "In", "In", "In", "In", "In", "In", "In", "Bi", "Bi", "Bi", "Bi", "Bi", "Bi", "Bi", "Bi", "Bi", "Bi", "Bi", "O", "O", "O", "O", "O", "O", "O", "O", "O", "O", "O", "O", "O", "O", "O", "O", "O", "O", "O", "O", "O", "O", "O", "O", "O", "O", "O", "O", "O", "O", "O", "O", "O", "O", "O", "O", "O", "O", "O", "Sc", "Sc", "Sc", "Sc", "Sc", "Sc", "Sc", "Sc", "Sc", "Sc", "Sc", "Sc", "Sc", "Bi", "Bi", "Bi", "Bi", "Bi", "Bi", "Bi", "Bi", "Bi", "Bi", "Bi", "Bi", "Bi"], "cell": [[5.842, 0.0, 0.0], [0.0, 5.842, 0.0], [0.0, 0.0, 47.879333]], "positions": [[1.029799, 1.835911, 47.40392], [1.029799, 1.835911, 7.62333], [1.029799, 1.835911, 15.722073], [3.950799, 1.085089, 8.574156], [3.950799, 1.085089, 16.672899], [1.891201, 4.756911, 47.40392], [1.891201, 4.756911, 7.62333], [1.891201, 4.756911, 15.722073], [4.812201, 4.006089, 8.574156], [4.812201, 4.006089, 16.672899], [0.772956, 0.233347, 2.024686], [0.772956, 0.233347, 10.123429], [0.772956, 0.233347, 18.222172], [2.148044, 3.154347, 2.024686], [2.148044, 3.154347, 10.123429], [2.148044, 3.154347, 18.222172], [1.029799, 1.835911, 4.524785], [1.029799, 1.835911, 12.623528], [1.029799, 1.835911, 20.722271], [3.950799, 1.085089, 3.573958], [3.950799, 1.085089, 11.672701], [3.950799, 1.085089, 19.771444], [1.891201, 4.756911, 4.524785], [1.891201, 4.756911, 12.623528], [1.891201, 4.756911, 20.722271], [4.812201, 4.006089, 3.573958], [4.812201, 4.006089, 11.672701], [4.812201, 4.006089, 19.771444], [5.069044, 5.608653, 6.074057], [5.069044, 5.608653, 14.1728], [3.693956, 2.687653, 6.074057], [3.693956, 2.687653, 14.1728], [3.693956, 2.687653, 22.271543], [-0.0, -0.0, -0.0], [-0.0, -0.0, 8.098743], [-0.0, -0.0, 16.197486], [2.921, 2.921, 8.098743], [2.921, 2.921, 16.197486], [-0.0, -0.0, 4.049372], [-0.0, -0.0, 12.148115], [-0.0, -0.0, 20.246858], [2.921, 2.921, 4.049372], [2.921, 2.921, 12.148115], [2.921, 2.921, 20.246858], [2.961334, 5.625833, 2.024686], [2.961334, 5.625833, 10.123429], [2.961334, 5.625833, 18.222172], [5.801666, 2.704833, 2.024686], [5.801666, 2.704833, 10.123429], [5.801666, 2.704833, 18.222172], [2.880666, 0.216167, 6.074057], [2.880666, 0.216167, 14.1728], [0.040334, 3.137167, 6.074057], [0.040334, 3.137167, 14.1728], [0.040334, 3.137167, 22.271543], [1.084168, 1.804704, 23.803689], [1.084168, 1.804704, 31.683009], [1.084168, 1.804704, 39.562329], [4.005168, 1.116296, 24.679057], [4.005168, 1.116296, 32.558377], [4.005168, 1.116296, 40.437697], [4.005168, 1.116296, 0.437684], [1.836832, 4.725704, 23.803689], [1.836832, 4.725704, 31.683009], [1.836832, 4.725704, 39.562329], [4.757832, 4.037296, 24.679057], [4.757832, 4.037296, 32.558377], [4.757832, 4.037296, 40.437697], [4.757832, 4.037296, 0.437684], [0.693341, 0.191885, 26.211203], [0.693341, 0.191885, 34.090523], [0.693341, 0.191885, 41.969843], [2.227659, 3.112885, 26.211203], [2.227659, 3.112885, 34.090523], [2.227659, 3.112885, 41.969843], [1.084168, 1.804704, 28.618717], [1.084168, 1.804704, 36.498037], [1.084168, 1.804704, 44.377357], [4.005168, 1.116296, 27.743349], [4.005168, 1.116296, 35.622669], [4.005168, 1.116296, 43.501989], [1.836832, 4.725704, 28.618717], [1.836832, 4.725704, 36.498037], [1.836832, 4.725704, 44.377357], [4.757832, 4.037296, 27.743349], [4.757832, 4.037296, 35.622669], [4.757832, 4.037296, 43.501989], [5.148659, 5.650115, 22.271543], [5.148659, 5.650115, 30.150863], [5.148659, 5.650115, 38.030183], [5.148659, 5.650115, 45.909503], [3.614341, 2.729115, 30.150863], [3.614341, 2.729115, 38.030183], [3.614341, 2.729115, 45.909503], [-0.0, -0.0, 24.241373], [-0.0, -0.0, 32.120693], [-0.0, -0.0, 40.000013], [2.921, 2.921, 24.241373], [2.921, 2.921, 32.120693], [2.921, 2.921, 40.000013], [2.921, 2.921, -0.0], [-0.0, -0.0, 28.181033], [-0.0, -0.0, 36.060353], [-0.0, -0.0, 43.939673], [2.921, 2.921, 28.181033], [2.921, 2.921, 36.060353], [2.921, 2.921, 43.939673], [2.949501, 5.650385, 26.211203], [2.949501, 5.650385, 34.090523], [2.949501, 5.650385, 41.969843], [5.813499, 2.729385, 26.211203], [5.813499, 2.729385, 34.090523], [5.813499, 2.729385, 41.969843], [2.892499, 0.191615, 22.271543], [2.892499, 0.191615, 30.150863], [2.892499, 0.191615, 38.030183], [2.892499, 0.191615, 45.909503], [0.028501, 3.112615, 30.150863], [0.028501, 3.112615, 38.030183], [0.028501, 3.112615, 45.909503]]}, "structure_after_relaxing_A": {"symbols": ["O", "O", "O", "O", "O", "O", "O", "O", "O", "O", "O", "O", "O", "O", "O", "O", "O", "O", "O", "O", "O", "O", "O", "O", "O", "O", "O", "O", "O", "O", "O", "O", "O", "In", "In", "In", "In", "In", "In", "In", "In", "In", "In", "In", "Bi", "Bi", "Bi", "Bi", "Bi", "Bi", "Bi", "Bi", "Bi", "Bi", "Bi", "O", "O", "O", "O", "O", "O", "O", "O", "O", "O", "O", "O", "O", "O", "O", "O", "O", "O", "O", "O", "O", "O", "O", "O", "O", "O", "O", "O", "O", "O", "O", "O", "O", "O", "O", "O", "O", "O", "O", "Sc", "Sc", "Sc", "Sc", "Sc", "Sc", "Sc", "Sc", "Sc", "Sc", "Sc", "Sc", "Sc", "Bi", "Bi", "Bi", "Bi", "Bi", "Bi", "Bi", "Bi", "Bi", "Bi", "Bi", "Bi", "Bi"], "cell": [[5.842, 0.0, 0.0], [0.0, 5.842, 0.0], [0.0, 0.0, 47.879333]], "positions": [[1.094005, 1.835949, 47.447696], [1.029799, 1.835911, 7.62333], [1.029774, 1.83583, 15.721305], [3.950799, 1.085089, 8.574156], [3.94967, 1.083222, 16.673165], [1.885494, 4.713924, 47.450697], [1.891201, 4.756911, 7.62333], [1.890131, 4.756781, 15.721286], [4.812201, 4.006089, 8.574156], [4.811681, 4.004859, 16.674597], [0.768329, 0.226926, 2.035097], [0.772956, 0.233347, 10.123429], [0.77224, 0.232969, 18.221618], [2.185141, 3.138636, 2.008624], [2.148044, 3.154347, 10.123429], [2.148033, 3.153134, 18.221724], [1.032303, 1.84046, 4.518905], [1.029799, 1.835911, 12.623528], [1.039033, 1.832557, 20.725091], [3.966334, 1.087324, 3.569012], [3.950799, 1.085089, 11.672701], [3.950019, 1.080547, 19.773776], [1.89846, 4.760669, 4.520877], [1.891201, 4.756911, 12.623528], [1.883349, 4.755702, 20.722701], [4.818, 4.005019, 3.571722], [4.812201, 4.006089, 11.672701], [4.815059, 3.999171, 19.778078], [5.070018, 5.606892, 6.075625], [5.069044, 5.608653, 14.1728], [3.694407, 2.688914, 6.071758], [3.693956, 2.687653, 14.1728], [3.649676, 2.713395, 22.276215], [0.002473, -0.006682, 0.029379], [0.0, 0.0, 8.098743], [-0.000435, -0.000551, 16.197637], [2.921, 2.921, 8.098743], [2.920507, 2.920524, 16.197761], [0.002822, -2.1e-05, 4.054828], [0.0, 0.0, 12.148115], [0.000793, -0.001501, 20.246803], [2.926276, 2.920552, 4.04071], [2.921, 2.921, 12.148115], [2.918925, 2.919707, 20.246912], [2.969722, 5.626096, 2.019165], [2.961334, 5.625833, 10.123429], [2.96025, 5.62562, 18.222999], [5.819114, 2.709865, 2.026968], [5.801666, 2.704833, 10.123429], [5.801386, 2.704009, 18.223315], [2.881765, 0.215413, 6.073764], [2.880666, 0.216167, 14.1728], [0.04096, 3.136513, 6.072867], [0.040334, 3.137167, 14.1728], [0.030455, 3.124986, 22.270483], [1.074132, 1.812169, 23.806199], [1.084168, 1.804704, 31.683009], [1.083684, 1.803771, 39.561813], [4.010996, 1.124731, 24.688265], [4.005168, 1.116296, 32.558377], [4.004567, 1.114758, 40.436957], [3.946094, 1.114741, 0.475904], [1.846969, 4.733638, 23.80713], [1.836832, 4.725704, 31.683009], [1.835533, 4.724674, 39.561934], [4.752363, 4.04512, 24.686206], [4.757832, 4.037296, 32.558377], [4.754773, 4.037124, 40.438177], [4.757761, 3.992434, 0.483893], [0.690431, 0.192096, 26.209799], [0.693341, 0.191885, 34.090523], [0.69103, 0.190183, 41.969589], [2.229824, 3.112809, 26.2096], [2.227659, 3.112885, 34.090523], [2.226091, 3.110995, 41.97262], [1.085118, 1.805588, 28.618965], [1.084168, 1.804704, 36.498037], [1.069943, 1.807327, 44.377896], [4.007523, 1.119426, 27.744444], [4.005168, 1.116296, 35.622669], [4.006455, 1.122324, 43.495109], [1.835695, 4.726727, 28.618575], [1.836832, 4.725704, 36.498037], [1.830023, 4.723938, 44.379192], [4.754902, 4.040277, 27.743994], [4.757832, 4.037296, 35.622669], [4.746879, 4.041151, 43.496473], [5.111355, 5.633681, 22.27628], [5.148783, 5.65054, 30.151066], [5.148659, 5.650115, 38.030183], [5.11837, 5.633661, 45.896597], [3.614054, 2.729265, 30.151127], [3.614341, 2.729115, 38.030183], [3.617529, 2.719842, 45.921207], [-0.002429, 0.007162, 24.245427], [0.0, 0.0, 32.120693], [-0.000964, -0.000445, 39.99931], [2.921383, 2.92843, 24.245885], [2.921, 2.921, 32.120693], [2.918927, 2.920271, 40.001303], [2.919591, 2.913405, 0.023057], [-3.6e-05, 0.001549, 28.1813], [0.0, 0.0, 36.060353], [-0.002596, -2.7e-05, 43.931925], [2.92043, 2.922659, 28.181572], [2.921, 2.921, 36.060353], [2.917746, 2.920896, 43.94362], [2.951426, 5.653876, 26.211884], [2.949501, 5.650385, 34.090523], [2.950517, 5.64878, 41.969879], [5.809668, 2.732364, 26.210893], [5.813499, 2.729385, 34.090523], [5.808431, 2.7291, 41.971914], [2.886908, 0.204274, 22.271184], [2.892678, 0.192173, 30.151176], [2.892499, 0.191615, 38.030183], [2.881601, 0.194912, 45.915863], [0.028296, 3.112931, 30.151192], [0.028501, 3.112615, 38.030183], [0.021824, 3.112151, 45.910928]]}}, "run_times": ["r²SCAN relaxation of a strained layer in the DFT code, 4 runs (20 atoms): 28 to 69 s each on 16 vCPUs (AMD EPYC, Intel Xeon).", "r²SCAN bands and permittivity of a strained layer in the DFT code, 2 runs (20 atoms): 101 to 119 s each on 16 vCPUs (AMD EPYC, Intel Xeon).", "r²SCAN, HSE06, dielectric-dependent hybrid and spin–orbit levels of a strained layer in the DFT code, 2 runs (20 atoms): 125 s each on 16 vCPUs (AMD EPYC).", "r²SCAN relaxation of the superlattice (120 atoms): 168 s on 16 vCPUs (Intel Xeon)."]}